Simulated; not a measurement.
{"molecule": "Rh(Me-amd)(CO)", "what": "The cross section and rate for the ionisation of carbonyl(N,N'-dimethylacetamidinato)rhodium by electrons, with its polarisability, in the gas", "formula": "C5H9N2ORh", "ligands": {"Me-amd": "N,N'-dimethylacetamidinato", "CO": "carbonyl"}, "about": "Each species is calculated as one molecule in vacuum, in its lowest form found. Molecules are chosen to fill series, and some have never been made.", "series": ["The ions of M(Me-amd)(CO), in the gas", "The ions of Rh(CO)X, in the gas", "The ions of Rh(Me-amd)L (L neutral), in the gas", "The ions of Rh(Me-amd)(CO)ₙ, in the gas"], "method": {"structure": "The lowest form found of the neutral, a singlet, from starts that the learned potential OrbMol-v2 proposed. It was relaxed in ωB97X-D3(BJ), in PySCF.", "cross_section": "The binary-encounter-Bethe (BEB) model of Kim and Rudd (Phys. Rev. A 50, 3954), a formula with no fitted constant, on the binding and kinetic energies of Hartree–Fock orbitals from PySCF 2.15.1. Those are in def2-TZVP. The level with the largest share (69%) of the orbital that ωB97X-D3(BJ)'s ion lacks is moved to ωB97M-V's vertical ionisation energy, as is any that lies above that, and the others keep Hartree–Fock's energies, which are often too deep. The rates depend strongly on those levels, so they're rougher than the peak. It's the total over all the ions that a collision gives, but leaves out excitation followed by autoionisation. Orbitals of like energies are listed together. Atoms beyond Ne have that basis uncontracted, and SBKJC core potentials, after Huo and Kim (Chem. Phys. Lett. 319, 576). Ionisation from those cores is left out.", "on_G₀W₀'s_levels": "The same sum, on ωB97X-D3(BJ)'s orbitals in that basis, with their binding energies from PySCF's G₀W₀ (density-fitted, by analytic continuation), and with no level moved. Each estimates a band of the photoelectron spectrum, without spin–orbit coupling, though beyond about 20 eV a real band often breaks up into satellites. Levels that DFT puts deeper than 40 eV only keep DFT's energies, and are marked so. A level's make-up is Löwdin's, in the free atoms' orbitals.", "dipole_and_polarisability": "ωB97M-V without its VV10 term, in PySCF, with all electrons in x2c-TZVPPall and diffuse functions. The polarisability is the electronic part alone, from the dipole in small static fields."}, "checks_against_measurements": ["On 1 measured peak cross section of a transition metal's compound, BEB on Hartree–Fock's levels is off by 0.30 Å² (2.0%), but that is too few to judge. BEB on G₀W₀'s levels is off by 9.7%.", "The rates, and the cross sections away from the peak, aren't checked.", "On 23 measured first photoelectron bands of transition metals' compounds (mostly closed shells), G₀W₀ is off by a mean of 0.25 eV (2.6%) and at most 0.7 eV, which passes the limit of 5% that was set beforehand. Their deeper levels aren't checked.", "On 16 measured polarisabilities (of hydrides, halides, three metallocenes and OsO4), ωB97M-V is off by a mean of 0.31 Å³ (3.6%), which passes the limit of 6% that was set beforehand, as do its trends. It had no case like this one, so this counts as unchecked."], "doubts": ["Some of these results are doubtful; see the notes after them."], "vertical_ionisation_energy_eV": {"ωB97M-V": 7.17, "PBE0-D3(BJ)": 7.08, "r²SCAN-D4": 7.0, "B2GP-PLYP-D3(BJ)": 7.39}, "Hartree–Fock_orbitals_[binding_eV,kinetic_eV,electrons]": [[8.3, 53.5, 2, "moved to the ionisation energy"], [8.8, 62.2, 2], [9.6, 67.9, 2], [10.7, 64.5, 2], [11.1, 66.8, 2], [11.6, 54.1, 2], [12.5, 45.5, 2], [13.0, 38.6, 2], [14.6, 39.2, 2], [15.0, 31.4, 2], [15.4, 28.6, 4], [15.8, 27.4, 2], [16.9, 50.7, 4], [17.0, 32.1, 2], [17.3, 45.7, 2], [17.8, 34.3, 2], [18.0, 39.2, 2], [19.3, 42.5, 2], [21.5, 67.8, 2], [23.8, 41.8, 2], [26.0, 37.8, 2], [27.2, 38.5, 2], [31.2, 50.1, 2], [34.4, 49.3, 2], [40.4, 77.2, 2], [63.3, 64.7, 6], [100.7, 43.2, 2], [307.0, 436.0, 10], [422.6, 601.9, 4], [561.5, 794.4, 2]], "BEB_cross_section_Å²": {"8 eV": 0.167, "10 eV": 0.745, "12 eV": 1.69, "15 eV": 3.6, "20 eV": 7.86, "30 eV": 14.7, "50 eV": 20.8, "70 eV": 22.4, "100 eV": 22.2, "200 eV": 18.2, "500 eV": 11.0, "1000 eV": 6.73}, "its_peak": {"eV": 80, "Å²": 22.5}, "BEB_rate_coefficient_for_Maxwellian_electrons_m³_per_s": {"kT = 2 eV": {"value": 9.9e-16, "with_the_methods'_highest_and_lowest_ionisation_energies": [9e-16, 1.1e-15]}, "kT = 3 eV": {"value": 5.8e-15, "with_the_methods'_highest_and_lowest_ionisation_energies": [5.6e-15, 6.1e-15]}, "kT = 5 eV": {"value": 3.2e-14, "with_the_methods'_highest_and_lowest_ionisation_energies": [3.1e-14, 3.2e-14]}, "kT = 10 eV": {"value": 1.5e-13, "with_the_methods'_highest_and_lowest_ionisation_energies": [1.5e-13, 1.5e-13]}}, "on_G₀W₀'s_levels": {"G₀W₀_levels_[binding_eV,kinetic_eV,electrons,make-up]": [[7.2, 62.4, 4, "60% Rh 4d, 26% N 2p"], [8.0, 68.0, 2, "74% Rh 4d"], [9.0, 58.6, 2, "57% Rh 4d, 30% N 2p"], [9.0, 69.9, 2, "81% Rh 4d"], [10.4, 49.9, 2, "51% N 2p, 20% C 2p"], [11.6, 46.7, 2, "40% N 2p"], [12.0, 36.8, 2, "39% C 2p, 29% N 2p"], [13.7, 39.1, 2, "51% C 2p, 23% N 2p"], [14.2, 33.7, 2, "53% C 2p, 32% H 1s"], [14.5, 30.1, 4, "57% C 2p, 32% H 1s"], [14.9, 29.6, 2, "52% C 2p, 28% H 1s"], [15.0, 51.7, 4, "58% O 2p, 32% C 2p"], [15.1, 52.9, 2, "29% C 2p, 28% O 2p"], [15.8, 27.8, 2, "54% C 2p, 21% N 2p"], [16.4, 35.8, 4, "46% C 2p, 24% N 2p"], [17.4, 44.7, 2, "35% C 2p"], [18.2, 64.9, 2, "40% O 2p, 25% C 2s"], [21.3, 43.4, 2, "31% C 2s, 30% H 1s"], [23.1, 38.8, 2, "39% C 2s, 25% H 1s"], [23.9, 39.8, 2, "50% C 2s, 26% H 1s"], [26.7, 51.0, 2, "44% N 2s, 24% C 2p"], [29.3, 50.2, 2, "41% N 2s, 33% C 2s"], [33.8, 78.3, 2, "58% O 2s"], [54.8, 65.4, 2, "100% Rh 4p", "DFT's"], [56.1, 65.0, 4, "98% Rh 4p", "DFT's"], [89.0, 43.8, 2, "97% Rh 4s", "DFT's"], [280.9, 435.5, 10, "99% C 1s", "DFT's"], [392.0, 601.4, 4, "100% N 1s", "DFT's"], [524.4, 793.7, 2, "100% O 1s", "DFT's"]], "BEB_cross_section_Å²": {"8 eV": 0.27, "10 eV": 1.47, "12 eV": 2.98, "15 eV": 5.55, "20 eV": 11.0, "30 eV": 18.8, "50 eV": 25.2, "70 eV": 26.7, "100 eV": 26.2, "200 eV": 21.1, "500 eV": 12.6, "1000 eV": 7.69}, "its_peak": {"eV": 76, "Å²": 26.7}, "BEB_rate_coefficient_for_Maxwellian_electrons_m³_per_s": {"kT = 2 eV": 1.7e-15, "kT = 3 eV": 9.3e-15, "kT = 5 eV": 4.6e-14, "kT = 10 eV": 2e-13}, "agreement": "Its first level, at 7.22 eV, is within 1% of ωB97M-V's vertical ionisation energy without its spin–orbit shift. Its peak is 19% above that on Hartree–Fock's levels, and its rate at kT = 3 eV is 59% above theirs."}, "in_ωB97M-V": {"dipole_moment_D": 3.55, "mean_polarisability_Å³": 17.6}, "atoms_in_ωB97X-D3(BJ)_Å": "Rh 0.000 0.000 0.000; C 1.402 -1.455 -2.657; N 0.920 -1.372 -1.296; C 0.178 -2.321 -0.754; C -0.143 -3.649 -1.378; N -0.314 -1.915 0.422; C -1.439 -2.547 1.071; H 0.584 -1.491 -3.401; H 2.015 -0.570 -2.877; H 2.043 -2.341 -2.812; H -0.252 -4.427 -0.611; H 0.638 -3.954 -2.087; H -1.097 -3.579 -1.927; H -2.385 -2.415 0.514; H -1.262 -3.627 1.207; H -1.569 -2.106 2.069; C -0.983 0.767 1.356; O -1.629 1.176 2.214", "notes_on_the_results": {"doubts": ["In B2GP-PLYP-D3(BJ), Rh(Me-amd)(CO)⁺ at the neutral's structure slid away from the electronic state that it started in."]}, "run_times": ["ωB97X-D3(BJ) relaxations of a neutral species, with its vibrations, and its single points in four functionals and with spin–orbit coupling, and its ions at that structure, its Hartree–Fock orbitals and its dipole in small fields, in PySCF (18 atoms): 1,418 s on 8 vCPUs (AMD EPYC).", "ωB97X-D3(BJ) single points of a neutral and its cation, with the neutral's Hartree–Fock orbitals and G0W0 levels, in PySCF (18 atoms): 185 s on 8 vCPUs (AMD EPYC)."]}